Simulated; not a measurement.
{"formula": "Zn3Al2S6", "space_group": "R3", "property": "Seebeck coefficient against doping and temperature", "of": {"carriers": "holes"}, "method": {"name": "Boltzmann equation at a constant relaxation time, on HSE06's bands with spin–orbit coupling, as our own script fitted them to its levels and r²SCAN's", "program": "The DFT code and BoltzTraP2 26.3.1", "known_error": "In our only tests with gaps over 1 eV in r²SCAN, on three oxides and TiCoSb, whose gaps reach 2.2 eV, it fell short of all 14 measured coefficients, typically by a third."}, "notes": ["BoltzTraP2 interpolated the bands from 178 k-points that symmetry leaves distinct, and misses further points near the edges by about 1 meV.", "Each mass is that of one parabolic band with as many holes and the same conductivity or Seebeck coefficient.", "The values without an axis are for grains of all orientations side by side.", "While one sign of carrier conducts, the coefficient depends on how the relaxation time changes with energy, and not on its length. The second set of values has scattering in proportion to the density of states, which in doped crystals missed measurements by more, nearly always falling short, and sometimes had the wrong sign.", "The highest power factor is sought among the dopings of 10¹⁷ to 10²¹ per cm³ that give the coefficient the carriers' own sign, and leave the Fermi level within 0.5 eV of the gap.", "Doping only moves the Fermi level in the static crystal's bands, which is crude at 10²¹ per cm³. Phonon drag and polarons are left out, and whether the crystal can be so doped or so heated isn't calculated.", "The remaining notes are on the crystal's structure and ground state.", "The gap in r²SCAN is typically 20 to 30% too narrow, by our tests."], "structure": {"cell": {"a": 6.558, "c": 18.353}, "sites": [["Zn", "9b", 0.005, 0.3172, 0], ["Al", "3a", 0, 0, 0.1653], ["Al", "3a", 0, 0, 0.5019], ["S", "3a", 0, 0, 0.2898], ["S", "3a", 0, 0, 0.6268], ["S", "3a", 0, 0, 0.9505], ["S", "9b", 0.0148, 0.3352, 0.1276]], "relaxed_in": "r²SCAN", "starting_structure": "a calculated one from the Materials Project"}, "values": {"net_doping_per_cm3": [1e+18, 1e+19, 1e+20, 1e+21], "seebeck_coefficient_microvolt_per_K": {"300 K": [611, 413, 218, 60], "600 K": [686, 488, 291, 111], "900 K": [731, 533, 336, 148]}, "seebeck_coefficient_with_scattering_by_density_of_states_microvolt_per_K": {"300 K": [581, 383, 191, 31], "600 K": [650, 451, 254, 71], "900 K": [690, 492, 294, 106]}, "seebeck_coefficient_by_axis_microvolt_per_K": {"a": {"300 K": [641, 443, 246, 76], "600 K": [717, 518, 321, 136], "900 K": [766, 568, 370, 181]}, "c": {"300 K": [604, 406, 210, 54], "600 K": [676, 478, 281, 100], "900 K": [718, 519, 322, 132]}}, "conductivity_over_relaxation_time_1e18_per_ohm_m_s": {"300 K": [0.022, 0.22, 2.1, 18], "600 K": [0.019, 0.19, 1.9, 16], "900 K": [0.017, 0.17, 1.6, 15]}, "conductivity_over_relaxation_time_by_axis_1e18_per_ohm_m_s": {"a": {"300 K": [0.0062, 0.062, 0.64, 7.6], "600 K": [0.0069, 0.07, 0.7, 7.3], "900 K": [0.0071, 0.071, 0.71, 7.1]}, "c": {"300 K": [0.053, 0.53, 5.1, 38], "600 K": [0.043, 0.43, 4.2, 34], "900 K": [0.036, 0.36, 3.5, 30]}}, "fermi_level_below_the_valence_band_top_eV": {"300 K": [-0.13, -0.07, 0.0, 0.13], "600 K": [-0.3, -0.18, -0.06, 0.11], "900 K": [-0.5, -0.32, -0.14, 0.08]}, "conductivity_mass_in_electron_masses": {"300 K": [1.3, 1.3, 1.3, 1.6], "600 K": [1.5, 1.5, 1.5, 1.7], "900 K": [1.7, 1.7, 1.7, 1.9]}, "seebeck_mass_in_electron_masses": {"300 K": [2.5, 2.5, 2.4, 2.0], "600 K": [2.2, 2.2, 2.2, 2.0], "900 K": [2.1, 2.1, 2.1, 2.0]}, "highest_power_factor_over_relaxation_time_1e10_W_per_m_K2_s": {"300 K": 11, "600 K": 23, "900 K": 33}, "doping_at_that_power_factor_per_cm3": {"300 K": 2e+20, "600 K": 5e+20, "900 K": 7e+20}, "seebeck_coefficient_at_that_power_factor_microvolt_per_K": {"300 K": 162, "600 K": 166, "900 K": 171}, "gap_of_these_bands_eV": 3.76}, "ground_state": {"method": "r²SCAN", "program": "dft", "energy_above_hull_meV_per_atom": 25, "magnetic_order": "none"}, "notes_on_the_results": {"notes": ["The bands are r²SCAN's, corrected by a fit to HSE06's own levels at 42 k-points. Near the edges the fit misses a point that is left out of it by about 2 meV, on average.", "The bands have a gap of 3.76 eV, against a gap of 3.16 eV in r²SCAN with spin–orbit coupling.", "Within 0.3 eV of their top, the valence bands have maxima at Γ (one valley), at Γ (one valley, 0.24 eV lower) and at Γ (one valley, 0.29 eV lower)."]}, "run_times": {"this_property": ["r²SCAN+SOC single point with band energies, 5 runs (11 atoms, 50 k-points): from 7 s (bands at 5 k-points) to 23 s (bands at 113 k-points) on 16 vCPUs (AMD EPYC), summing to 68 s.", "Gaussian-process model of a hybrid's correction to the bands, 3 runs: 1 to 2 s each on 4 vCPUs (AMD EPYC), summing to 4 s.", "HSE06+SOC single point with band energies, 2 runs (11 atoms, 25 k-points, light settings): 2.3 min (bands at 16 k-points) and 3.5 min (bands at 21 k-points) on 16 vCPUs (AMD EPYC).", "BoltzTraP2, band interpolation and Boltzmann transport (11 atoms, 16 bands, 178 irreducible k-points): 7 s on 4 vCPUs (AMD EPYC).", "BoltzTraP2, band interpolation and search for valleys (11 atoms, 16 bands, 178 irreducible k-points): 3 s on 4 vCPUs (AMD EPYC).", "Together these used 1.9 vCPU-hours."]}}